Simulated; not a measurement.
{"formula": "KNaPaCl6", "space_group": "P-31c", "property": "magnetic ground state among collinear orders", "method": {"name": "r²SCAN+rVV10", "program": "dft", "known_error": "On compounds of Ce, Yb and the actinides in our tests, it told rightly whether a magnet has a net moment or is an antiferromagnet in 29 of 41, and gave moments to 30 of 43 that have no magnetic order. Its competing phases and elements may have used any of our builds. Put on one zero, their energies agreed within 0.13 meV per atom in nine of ten, but about one magnetic run in fifty ended in another state."}, "notes": ["The moments are spins alone, and a site's is that within a sphere whose radius is about 0.4 of its atom's shortest bond.", "The values with spin–orbit coupling rest on a further run, with no atom moved and the spins started along c. All the others leave it out.", "Few compounds of Pa have been made, so a missing competing phase is likelier than usual.", "A partly filled 5f shell has several states in r²SCAN, and a calculation can end in one that is up to 0.1 eV per atom above the lowest, with another gap and another ranking of the magnetic orders.", "The moments on protactinium are the spins alone, without the orbital moment, which opposes the spin and is usually as large or larger. The real moments on protactinium, and their order, may be quite different, or they may vanish.", "This is the lowest state found from seven collinear starts.", "r²SCAN puts the filled 5f levels of protactinium too high and the empty ones too low, so the real gap may be much wider than r²SCAN's, as it was by 1.5 to 2 eV in our tests of three dioxides.", "With spin–orbit coupling a gap in r²SCAN+rVV10 is usually too narrow, so it needn't be nearer the real one than the gap without."], "caution": "Some of these results are doubtful; see the notes after them.", "structure": {"cell": {"a": 7.067, "c": 12.899}, "sites": [["K", "2b", 0, 0, 0], ["Na", "2c", "1/3", "2/3", 0.25], ["Pa", "2d", "2/3", "1/3", 0.25], ["Cl", "12i", 0.0134, 0.3703, 0.6329]], "relaxed_in": "r²SCAN+rVV10", "starting_structure": "a calculated one from the Alexandria database"}, "values": {"magnetic_order": "ferromagnetic", "kind_of_order_is_decided_in_this_method": false, "net_moment_μB_per_formula_unit": 1.0, "magnetisation_T": 0.042, "site_moments_μB": {"Pa": 0.93}, "with_spin_orbit": {"sizes_of_spin_moments_μB": {"Pa": 0.86}, "net_spin_moment_μB_per_formula_unit": 0.93}, "without_it_on_the_same_k_points": {"sizes_of_spin_moments_μB": {"Pa": 0.93}, "net_spin_moment_μB_per_formula_unit": 1.0}}, "ground_state": {"method": "r²SCAN+rVV10", "program": "dft", "energy_above_hull_meV_per_atom": 6}, "notes_on_the_results": {"notes": ["The magnetic order is undecided, since the lowest states are too close to rank with confidence. One of them has opposed spins and no net moment, and the values are for another. The spins lie 7.1 Å or more apart and hardly couple, so they would be paramagnetic at all but the lowest temperatures."]}}